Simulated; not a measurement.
{"series": "Splitting the dimer of MCl2(OH), in the gas", "what_changes": "the central atom, M", "about": "These values are gathered from the members' own records, and the series may have further members that aren't given here. A pair of members is compared in the methods that have both. The methods disagree on it if two put it in opposite orders, each by more than any stated margin, and it's otherwise too close to tell if one is within that margin. Signs are counted likewise. A percentage is null where the mean size is within the margin. Agreement between methods doesn't show that they're right.", "quantities": [{"quantity": "the reaction's enthalpy at 298 K, in kJ/mol", "methods_and_checks": ["Single points, in Gaussian bases, on PBE0-D3(BJ) structures, with shared vibrational and spin–orbit terms. CCSD(T) is in a triple-zeta basis, with MP2's correction to quadruple zeta. A member may never have been made. The check that follows covers only the members that are marked as within it. On 20 measured enthalpies of splitting dimers (halides of Li, Na, K, Al, Ga, In, Sn and Fe, and Al2Me6), ωB97M-V is off by a mean of 5 kJ/mol (3.1%), and passes the marks that were set beforehand."], "members": [{"member": "BCl2(OH)", "note": "The lowest dimer found is a loose pair, with no bonded bridge.", "ωB97M-V": 21.5, "PBE0-D3(BJ)": 22.8, "r²SCAN-D4": 22.7, "ωB97M(2)": 21.7, "CCSD(T)": 22.4}, {"member": "AlCl2(OH)", "note": "The dimer is bridged by 2 OH.", "ωB97M-V": 262.4, "PBE0-D3(BJ)": 264.0, "r²SCAN-D4": 265.7, "ωB97M(2)": 260.4, "CCSD(T)": 264.8}, {"member": "GaCl2(OH)", "note": "The dimer is bridged by 2 OH.", "ωB97M-V": 199.9, "PBE0-D3(BJ)": 194.4, "r²SCAN-D4": 200.0, "ωB97M(2)": 200.3, "CCSD(T)": 203.8}, {"member": "InCl2(OH)", "note": "The dimer is bridged by 2 OH.", "ωB97M-V": 222.8, "PBE0-D3(BJ)": 211.9, "r²SCAN-D4": 219.3, "ωB97M(2)": 223.8, "CCSD(T)": 223.8}], "agreement": {"margin": 4.0, "all methods": {"on_each_member's_sign": {"agree": 4, "disagree": 0}, "on_each_pair's_order": {"agree": 6, "disagree": 0}}, "PBE0-D3(BJ) against ωB97M-V": {"on_each_member's_sign": {"agree": 4, "disagree": 0}, "on_each_pair's_order": {"agree": 6, "disagree": 0}, "mean_difference": -3.37, "mean_absolute_difference_as_percent_of_the_mean_size": 2.7, "mean_absolute_difference_in_changes_between_members_as_percent_of_their_mean_size": 5.9}, "r²SCAN-D4 against ωB97M-V": {"on_each_member's_sign": {"agree": 4, "disagree": 0}, "on_each_pair's_order": {"agree": 6, "disagree": 0}, "mean_difference": 0.275, "mean_absolute_difference_as_percent_of_the_mean_size": 1.1, "mean_absolute_difference_in_changes_between_members_as_percent_of_their_mean_size": 2.9}, "ωB97M(2) against ωB97M-V": {"on_each_member's_sign": {"agree": 4, "disagree": 0}, "on_each_pair's_order": {"agree": 6, "disagree": 0}, "mean_difference": -0.1, "mean_absolute_difference_as_percent_of_the_mean_size": 0.5, "mean_absolute_difference_in_changes_between_members_as_percent_of_their_mean_size": 1.2}, "CCSD(T) against ωB97M-V": {"on_each_member's_sign": {"agree": 4, "disagree": 0}, "on_each_pair's_order": {"agree": 6, "disagree": 0}, "mean_difference": 2.05, "mean_absolute_difference_as_percent_of_the_mean_size": 1.2, "mean_absolute_difference_in_changes_between_members_as_percent_of_their_mean_size": 1.4}}}]}